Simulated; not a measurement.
{"formula": "Mg2Co5GeB2", "space_group": "P4/mbm", "property": "a calculation that gave no result", "of": {"calculation": "magnetocrystalline anisotropy", "settings": {"functional": "r2SCAN", "self-consistent": false}}, "method": {"name": "magnetocrystalline anisotropy, for the crystal as relaxed in r²SCAN", "program": "dft"}, "notes": ["The remaining notes are on the crystal's structure and ground state.", "r²SCAN puts the magnetic metals Cr, Fe and Co too low in energy beside many of their compounds, so one that has been made can seem unstable, most of all where that element is among its competing phases."], "caution": "The crystal's structure or ground state is in some doubt; see the notes after the results.", "structure": {"cell": {"a": 8.682, "c": 2.797}, "sites": [["Mg", "4g", 0.1753, 0.6753, 0], ["Co", "2c", 0, 0.5, 0.5], ["Co", "8j", 0.0699, 0.218, 0.5], ["Ge", "2a", 0, 0, 0], ["B", "4g", 0.378, 0.878, 0]], "relaxed_in": "r²SCAN", "starting_structure": "a calculated one from the Alexandria database"}, "ground_state": {"method": "r²SCAN", "program": "dft", "energy_above_hull_meV_per_atom": 25, "magnetic_order": "antiferromagnetic", "kind_of_order_is_decided_in_this_method": false}, "notes_on_the_results": {"notes": ["The anisotropy is not settled, since the spins' response to spin–orbit coupling comes out unstable. An unstable response may be the method's fault, or the calculated collinear order may be no minimum.", "The remaining notes are on the crystal's structure and ground state.", "The magnetic order is undecided, since the lowest states are too close to rank with confidence. DFT often gives a metal weak moments that the real one lacks, so this one's may not be real."]}, "run_times": {"this_calculation": ["r²SCAN single point with force-theorem magnetic anisotropy, stopped by an error, 3 runs (20 atoms, 162 k-points, spin-polarised): 67 s to 2.3 min each on 16 vCPUs, summing to 4.7 min."]}}